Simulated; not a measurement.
{"formula": "Ni3Sn4", "space_group": "C2/m", "property": "relaxed structure and formation energy", "method": {"name": "r²SCAN", "program": "dft", "known_error": "On alloys and other crystals with few anions or none in our tests, it missed measured formation enthalpies by 0.05 eV per atom and volumes by 1.5% on average."}, "notes": ["A learned potential took the relaxation's first steps, and DFT finished it. No distortion of lower symmetry was looked for, except any that an order of spins or orbitals brings, so the crystal may be unstable against one.", "The values with spin–orbit coupling rest on a further run, with no atom moved. All the others leave it out.", "The hull is built from a list of measured and predicted phases of these elements, in the same method. Most of those were relaxed by a learned potential and then loosely by DFT, which in a few left the potential's cell as it was.", "In our tests the cohesive energies of 22 transition metals missed by 0.4 eV per atom on average, and a compound carries its elements' errors in proportion.", "The states at the Fermi level are averaged over about 0.1 eV.", "A label such as Ni1 counts that element's sites, in the structure's order.", "The formation energy is relative to ferromagnetic fcc Ni and grey Sn.", "Our list of phases has no other structure of this formula, so none was compared.", "r²SCAN puts grey tin, the reference for Sn, about 0.1 eV per atom too far below white tin, the metal (against the real difference in Mehl et al., arXiv:2010.07168). So a metal's formation energy can be about 0.1 eV too high for each Sn atom, as our fit to measured intermetallics also finds, with a wide scatter. That changes its energy above the hull only where elemental Sn is a competing phase."], "structure": {"cell": {"a": 12.183, "b": 4.059, "c": 5.2, "beta": 105.06}, "sites": [["Ni", "2a", 0, 0, 0], ["Ni", "4i", 0.2154, 0, 0.3364], ["Sn", "4i", 0.1722, 0, 0.8128], ["Sn", "4i", 0.4274, 0, 0.6864]], "relaxed_in": "r²SCAN", "before_relaxation": {"source": "a measured one from the Crystallography Open Database", "space_group": "C2/m", "cell": {"a": 12.214, "b": 4.06, "c": 5.219, "beta": 105}, "sites": [["Ni", "2a", 0, 0, 0], ["Ni", "4i", 0.2147, 0, 0.3369], ["Sn", "4i", 0.1718, 0, 0.8123], ["Sn", "4i", 0.4286, 0, 0.6864]]}}, "values": {"formation_energy_eV_per_atom": -0.173, "energy_above_hull_meV_per_atom": 7, "cohesive_energy_eV_per_atom": 4.03, "band_gap_eV": 0.0, "states_at_fermi_level_per_eV_per_atom": 0.39, "unenhanced_sommerfeld_coefficient_mJ_per_K2_per_mol_of_atoms": 0.93, "density_g_per_cm3": 8.71, "volume_Å3_per_atom": 17.74, "magnetic_order": "none", "formation_energy_with_spin_orbit_eV_per_atom": -0.17, "band_gap_with_spin_orbit_eV": 0.0, "states_at_fermi_level_with_spin_orbit_per_eV_per_atom": 0.4, "dimensions_of_bonding": 3, "is_polar": false, "nearest_neighbours_Å": {"Ni–Sn": 2.53}, "neighbours": {"Ni1": "6 Sn (2 at 2.53 and 4 at 2.61 Å) and 2 Ni at 2.75 Å", "Ni2": "7 Sn at 2.64 to 2.75 Å and 3 Ni (2 at 2.64 and 1 at 2.75 Å)", "Sn1": "5 Ni at 2.53 to 2.67 Å and 5 Sn (2 at 3.10, 2 at 3.27 and 1 at 3.34 Å)", "Sn2": "5 Ni (2 at 2.61, 2 at 2.66 and 1 at 2.75 Å) and 5 Sn at 2.95 to 3.34 Å"}, "lowest_mixture_of_other_formulas": [{"formula": "NiSn", "space_group": "P6_3/mmc", "share_of_atoms": 0.857, "formation_energy_eV_per_atom": -0.21}, {"formula": "Sn", "share_of_atoms": 0.143}], "energy_above_that_mixture_meV_per_atom": 7}, "measured": ["Measured at an unlisted temperature: a = 12.214 Å, b = 4.060 Å, c = 5.219 Å and β = 105.00° (Jeitschko and Jaberg, Acta Crystallographica B 38, 598, 1982; COD 2106093). The relaxed volume is 0.7% smaller. In the measured cell, the relaxed fractional coordinates put every atom within 0.02 Å of its measured place.", "The measured enthalpy of formation is −0.249 eV per atom, taken here to be of the form with space group C2/m (quoted by Ramos de Debiaggi et al., Journal of Alloys and Compounds, 2013).", "The measured isotropic shear modulus is 50 GPa, at room temperature, from Young's modulus and Poisson's ratio, on a polycrystal (Fields et al., Metal Science of Joining, Proceedings of TMS Symposium, 1991).", "The measured isotropic Young's modulus is 133.3 GPa, at room temperature, by static compression, on a polycrystal (Fields et al., Metal Science of Joining, Proceedings of TMS Symposium, 1991).", "The measured isotropic Poisson's ratio is 0.33, on a sintered polycrystal (quoted by Chen et al., 2006).", "The measured hardness is 3.58 GPa, a Vickers hardness, at room temperature (quoted by Siewert et al., NIST's database for solder properties, 2002).", "The measured heat capacity is 25.29 J/(K·mol of atoms), at room temperature (quoted by Siewert et al., NIST's database for solder properties, 2002).", "The measured linear thermal expansion is 13.7 × 10⁻⁶/K, at room temperature, by dilatometry, on a polycrystal (Fields et al., Metal Science of Joining, Proceedings of TMS Symposium, 1991).", "The measured resistivity is 28.5 μΩ cm, at room temperature (quoted by Siewert et al., NIST's database for solder properties, 2002).", "A measured enthalpy of formation is usually for about 298 K, and from the elements in their standard states. It includes zero-point motion and the heat that the compound and its elements take up from 0 K, which a calculated formation energy leaves out.", "Measured: band gap 0 eV (metallic, no gap).", "Measured: density 8.65 g/cm³ (298 K).", "Measured: density 8.64 g/cm³.", "Measured: formation enthalpy -168 kJ/mol (solution calorimetry in liquid tin).", "Measured: formation enthalpy -168 kJ/mol (298 K).", "Measured: volume 17.86 Å³/atom (diffraction)."], "notes_on_the_results": {"notes": ["The relaxed crystal is itself among the listed phases, one from the Materials Project, and the Materials Project or the COD lists a sample in its space group.", "No lower state came from starting with parallel spins."]}, "run_times": {"relaxation_and_ground_state": ["r²SCAN single point, 4 runs (7 atoms): from 10 s (280 k-points, light settings) to 86 s (280 k-points, spin-polarised, light settings) on 4 vCPUs, summing to 3.1 min.", "r²SCAN single point (7 atoms, 768 k-points): 9 s on 16 vCPUs (AMD EPYC).", "r²SCAN relaxation (7 atoms, 315 k-points, 8 steps): 33 s on 16 vCPUs (AMD EPYC).", "r²SCAN single point with band energies (7 atoms, 392 k-points, bands at 540 k-points): 18 s on 16 vCPUs (AMD EPYC).", "r²SCAN single point with density of states (7 atoms, 243 k-points, 1,944-point k-mesh for the density of states): 12 s on 16 vCPUs (AMD EPYC).", "r²SCAN+SOC single point with density of states (7 atoms, 243 k-points, 1,944-point k-mesh for the density of states): 4.5 min on 16 vCPUs (AMD EPYC).", "Together these used 1.7 vCPU-hours."]}}